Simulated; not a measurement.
{"formula": "BiAlO3", "space_group": "R3c", "property": "point defect", "of": {"defect": "O vacancy"}, "method": {"name": "DD-RSH-CAM supercell at one k-point, with the atoms held where r²SCAN left them after a search in PBEsol, and corrected for its size", "program": "VASP 6.6.1, with our DFT code for the band gap and the permittivities, and pydefect 0.10.1 for the correction", "known_error": "Seven anion vacancies' levels were 0.2 eV from measured ones on average."}, "notes": ["Charges from +2 to −4 were calculated, in a supercell of 80 atoms whose images lie 10.7 Å apart. There, at one mean-value k-point, away from Γ, VASP relaxed 19 defect structures with PBEsol, and then, with r²SCAN, the best at each charge that the defect held. A relaxation stops, often at its first step in the second functional, once it is predicted to gain under 4 meV more in the first or 8 meV in the second, and that gain is counted. One that runs out of steps may have up to 50 meV left. The size correction (after Kumagai and Oba) uses a static permittivity of 30 to 56 by axis.", "VASP then ran DD-RSH-CAM on seven of the defect's structures and on the perfect cell, with the atoms held. Those are the states that were stable in r²SCAN or might become so, and the hybrid hasn't tested any other charge. The valence-band top is the perfect cell's highest level, moved by r²SCAN's step from its k-point to the true top, and the gap of 4.7 eV is DD-RSH-CAM's by our DFT code. These values leave out spin–orbit coupling, which narrows the ground state's gap by 0.43 eV. DD-RSH-CAM's share of exact exchange falls from 100% at short range to 18% at long range, which is the inverse of the crystal's electronic permittivity, and is half way between at 0.3 Å.", "A charge more negative than −2 would be unusual for this defect, and isn't counted.", "Only the nearest neighbours are listed, so longer bonds may be left out.", "In our tests on nine oxides of Zn, Cd or main-group metals, DD-RSH-CAM's gap was always wider than the measured one, by 0.7 eV on average. So this gap may be too wide, and levels may lie nearer one edge or both than is given.", "The remaining notes are on the crystal's structure and ground state.", "The measured crystal that matches it was made under high pressure, and may be only metastable at normal pressure.", "A real form can lie above another if it is made at high pressure or temperature. DFT can also misrank two forms, as r²SCAN puts rutile above anatase, and hcp Co above bcc.", "With spin–orbit coupling a gap in r²SCAN is usually too narrow, so it needn't be nearer the real one than the gap without."], "caution": "Some of these results are doubtful; see the notes after them.", "values": {"host_band_gap_eV": 4.69, "stable_charges": [2, 0, -2], "further_charges_may_be_stable": true, "transition_levels": [{"charges": "+2/0", "above_valence_band_eV": 3.26, "below_conduction_band_eV": 1.43}, {"charges": "0/-2", "above_valence_band_eV": 4.24, "below_conduction_band_eV": 0.45}]}, "structure": {"cell": {"a": 5.373, "c": 13.358}, "sites": [["Bi", "6a", 0, 0, 0], ["Al", "6a", 0, 0, 0.2241], ["O", "18b", 0.1352, 0.3445, 0.295]], "relaxed_in": "r²SCAN", "starting_structure": "a measured one from the Crystallography Open Database"}, "ground_state": {"method": "r²SCAN", "program": "our DFT code", "energy_above_hull_meV_per_atom": 53, "magnetic_order": "none"}, "notes_on_the_results": {"notes": ["As the Fermi level rises through the gap, the defect's charge seems to go from +2 to 0, then −2, then −4. (+2/0) lies 3.26 eV above the valence-band top and 1.43 eV below the conduction-band bottom. It takes more than one electron at once (negative U), and there the charge +1 lies 0.20 eV higher. (0/−2) lies 4.24 eV above the valence-band top and 0.45 eV below the conduction-band bottom. It takes more than one electron at once (negative U), and there the charge −1 lies 0.24 eV higher. (−2/−4) isn't settled, and came out 4.54 eV above the valence-band top and 0.15 eV below the conduction-band bottom. It takes more than one electron at once, but there the charge −3 lies 0.09 eV higher, so near that a negative U isn't shown.", "Counting from the valence-band top, the study from r²SCAN's energies, in HSE06's gap of 4.1 eV, has (+2/0) at 2.98 eV; (0/−2) at 3.92 eV. That puts (+2/0) 1.16 eV and (0/−2) 0.22 eV below HSE06's conduction-band bottom.", "At a charge of +2, its 2 nearest Al (at first 1.87 to 1.98 Å away) move about 0.25 Å outwards. At a charge of 0, its 2 nearest Al (at first 1.87 to 1.98 Å away) move about 0.2 Å outwards. At a charge of −2, its 2 nearest Al (at first 1.87 to 1.98 Å away) move about 0.25 Å outwards. At a charge of −4, one Bi atom nearby moves 1.0 Å towards the site, and then has 2 Al at 2.76 to 2.79 Å, 9 O at 2.81 to 3.32 Å and 2 Bi at 2.92 Å, while one other Bi atom moves 0.6 Å towards the site.", "At a charge of −4, DD-RSH-CAM leaves a force of 0.7 eV/Å, net of any in the perfect cell, on an atom, so that state might gain up to some tenths of an eV by relaxing.", "That near the conduction-band bottom, and at so high a charge, (−2/−4) may not lie in the gap at all, given the error of the correction for the cell's size. At a charge of −4 the defect has more electrons than its kind usually holds. The extra electrons may be trapped on the host's atoms beside it, and no run shows whether they would be lower if trapped far away.", "The remaining notes are on the crystal's structure and ground state.", "Another structure of this formula, one built by analogy with a form of BiGaO₃, in space group Pcca, lies 7 meV per atom below the crystal.", "Without spin–orbit coupling, a wide gap in r²SCAN of an oxide of Bi is typically within about 10% of the measured edge of absorption."]}, "run_times": {"this_property": ["Our DFT code, r²SCAN DFPT permittivity and Born charges with their ground state (10 atoms, 108 k-points, further k-points of its own for the field's response): 11 s on 4 vCPUs (AMD EPYC).", "Our DFT code, RPA@r²SCAN dielectric matrix at one q-point with its ground state (10 atoms, 4 k-points, 999 empty bands, 150 eV screening cutoff): 7 s on 16 vCPUs (AMD EPYC).", "Our DFT code, DD-RSH-CAM single point (10 atoms, 4×4×4 k-mesh): 14 s on 16 vCPUs (AMD EPYC).", "Our DFT code, DD-RSH-CAM's screened stand-in single point with band energies (10 atoms, 4×4×4 k-mesh, bands at 1 k-point): 19 s on 16 vCPUs (AMD EPYC).", "Our DFT code, r²SCAN single point (10 atoms, 108 k-points): 6 s on 4 vCPUs (AMD EPYC).", "Our DFT code, HSE06 single point with band energies (10 atoms, 4×4×4 k-mesh, bands at 1 k-point): 13 s on 16 vCPUs (AMD EPYC).", "Our DFT code, r²SCAN single point with band energies (10 atoms, 196 k-points, bands at 4 k-points): 8 s on 4 vCPUs (AMD EPYC).", "Our DFT code, r²SCAN DFPT Γ-point phonons, permittivity and Born charges with their ground state (10 atoms, 108 k-points, further k-points of its own for the field's response): 13 s on 16 vCPUs (AMD EPYC).", "pydefect, finite-size charge corrections, 28 runs: 2 to 3 s each on 4 vCPUs, summing to 73 s.", "Its runs, timed or not, include those on the perfect crystal, and the semilocal search for the defect's structures."]}}